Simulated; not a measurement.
{"formula": "Ba2GaGe3", "space_group": "Fmmm", "property": "Bader charges", "method": {"name": "r²SCAN, with Bader's analysis of the density", "program": "our DFT code", "known_error": "In our tests on over 100 crystals, our DFT code's and VASP's mean charges of an element differed by 0.01 e in the median, and by about 0.3 e at most, in perchlorates, where our DFT code's match a calculation with all the electrons."}, "notes": ["A Bader charge is not an oxidation state: in a salt it's usually smaller, and in an alloy it also counts how the atoms share the space.", "Our own script averages the atoms' charges, and gives any maximum of the density on a bond between two like atoms of a non-metal or metalloid to those atoms.", "Electrons between the atoms, as in an electride, count as an atom's unless the density has a maximum there."], "structure": {"cell": {"a": 8.844, "b": 10.026, "c": 15.101}, "sites": [["Ba", "8f", 0.25, 0.25, 0.25], ["Ba", "8h", 0, 0.2426, 0], ["Ga", "8i", 0, 0, 0.3346], ["Ge", "8i", 0, 0, 0.1682], ["Ge", "16n", 0.2442, 0, 0.4158]], "relaxed_in": "r²SCAN", "starting_structure": "a calculated one from the Alexandria database"}, "values": {"mean_charges_e": {"Ba": 1.2, "Ga": -0.23, "Ge": -0.72}, "mean_basin_volumes_Å3": {"Ba": 28.8, "Ga": 24.2, "Ge": 28.6}}, "ground_state": {"method": "r²SCAN", "program": "our DFT code", "energy_above_hull_meV_per_atom": 62, "magnetic_order": "none"}, "run_times": {"this_property": ["Our DFT code, r²SCAN single point with Bader charges (12 atoms, 288 k-points): 9 s on 16 vCPUs (AMD EPYC)."]}}